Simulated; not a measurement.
{"formula": "Y8PdZn2", "space_group": "C2/m", "property": "electric field gradients and quadrupole couplings", "method": {"name": "r²SCAN", "program": "our DFT code", "known_error": "In our tests on 74 crystals, none a known magnet or with a U, 83 quadrupole couplings lay typically 10% from the measured ones, but small ones can be far off, and in four salts with nearly degenerate d orbitals Fe's Mössbauer splittings were mostly 1.6 to 3 times too large."}, "notes": ["The gradients are for atoms at rest. Vzz is the tensor's principal value of largest size. A coupling is the size of eQVzz/h, for the isotope's tabulated quadrupole moment Q (Stone, IAEA, INDC(NDS)-0833, 2021). A site's number counts its element's sites in the structure's order.", "The gradient at Pd is what is left of large parts that cancel. In our repeats of gradients over 0.3 × 10²¹ V/m² that passed our other checks, our DFT code's and VASP's sizes differed by over a quarter at 3 of 36 sites of Pd and 12 of 55 of Pt.", "The gradients are those of the magnetic state, whose order, uneven filling of the orbitals or slight distortion can give a site a gradient or an asymmetry that the structure's symmetry forbids. Where it makes a site's atoms differ, the largest is given. An NQR line leaves out the hyperfine field of that order, which would split it."], "caution": "Some of these results are doubtful; see the notes after them.", "values": {"sites": {"Y1": {"Vzz_1e21_V_per_m2": -3.81, "asymmetry": 0.43}, "Y2": {"Vzz_1e21_V_per_m2": -3.75, "asymmetry": 0.15}, "Y3": {"Vzz_1e21_V_per_m2": -0.93, "asymmetry": 0.66}, "Y4": {"Vzz_1e21_V_per_m2": 2.86, "asymmetry": 0.26}, "Pd": {"Vzz_1e21_V_per_m2": 1.63, "asymmetry": 0.64, "isotope": "105Pd", "quadrupole_coupling_size_MHz": 26.1, "highest_NQR_line_MHz": 7.33}, "Zn": {"Vzz_1e21_V_per_m2": -4.13, "asymmetry": 0.36, "Vzz_axis": "along b", "isotope": "67Zn", "quadrupole_coupling_size_MHz": 12.2, "highest_NQR_line_MHz": 3.56}}}, "structure": {"cell": {"a": 17.789, "b": 5.113, "c": 6.767, "beta": 104.31}, "sites": [["Y", "4i", 0.0892, 0, 0.4447], ["Y", "4i", 0.1622, 0, 0.9708], ["Y", "4i", 0.2976, 0, 0.6731], ["Y", "4i", 0.4703, 0, 0.2173], ["Pd", "2a", 0, 0, 0], ["Zn", "4i", 0.3108, 0, 0.2648]], "relaxed_in": "r²SCAN", "starting_structure": "a calculated one from the Alexandria database"}, "ground_state": {"method": "r²SCAN", "program": "our DFT code", "energy_above_hull_meV_per_atom": 64, "magnetic_order": "ferromagnetic", "kind_of_order_is_decided_in_this_method": false}, "notes_on_the_results": {"notes": ["At Y1, Y2, Y3, Y4 and Pd, a coarser mesh of k-points may change the gradient by up to a quarter, or by 0.04 × 10²¹ V/m² where it is small.", "The remaining notes are on the crystal's structure and ground state.", "The magnetic order is undecided, since a rougher run with opposed spins, which are slight within the atomic spheres, ended near or below parallel spins and wasn't followed up. DFT often gives a metal weak moments that the real one lacks, so this one's may not be real."]}, "run_times": {"this_property": ["Our DFT code, r²SCAN single point with electric field gradients, 2 runs (11 atoms, spin-polarised): 70 s (320 k-points) and 3.7 min (750 k-points) on 16 vCPUs (Intel Xeon)."]}}